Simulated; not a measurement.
{"formula": "VWIr6", "space_group": "P4/mmm", "property": "optical response and colour of a metal", "method": {"name": "r²SCAN", "program": "dft", "known_error": "In our tests on 21 metals, its reflectance near 633 nm missed the measured one by 4 percentage points in the median, but by 19 to 28 in copper, TiN and AuAl₂, and in an earlier test by 38 in VN."}, "notes": ["The spectrum is that of independent particles, without local fields or spin–orbit coupling. The free electrons' damping isn't calculated, but taken as 0.1 eV. The transitions between bands are smeared by 0.1 eV, and their lifetimes, which would smooth peaks and dips, are left out.", "A reflectance is a flat surface's at normal incidence, and the colour is that of its mirror reflection in daylight. They and ε are means over polarisations. The film is free-standing and has that mean ε, and the sunlight is AM1.5G. The sphere is far smaller than the wavelength, and a value for a range is a mean over photon energy.", "The lowest plasmon is taken as the first energy at which ε₁ rises through zero with an ε₂ under 2, or under 5 if that zero is sharp."], "structure": {"cell": {"a": 5.431, "c": 3.842}, "sites": [["V", "1a", 0, 0, 0], ["W", "1c", 0.5, 0.5, 0], ["Ir", "2f", 0, 0.5, 0], ["Ir", "4k", 0.2485, 0.2485, 0.5]], "relaxed_in": "r²SCAN", "starting_structure": "a calculated one from the Alexandria database"}, "values": {"unscreened_plasma_energy_of_free_electrons_eV": 5.58, "polarisation_of_plasmon_and_onset": "none, as they are those of the mean ε", "lowest_plasmon_eV": null, "interband_onset_eV": null, "reflectance_percent": {"450 nm": 67, "550 nm": 64, "633 nm": 66, "650 nm": 66}, "permittivity_at_633_nm": {"ε1": 0.99, "ε2": 46}, "interband_ε2": {"0.5 eV": 55, "0.75 eV": 68, "1 eV": 46, "1.25 eV": 55, "1.5 eV": 46, "2 eV": 44, "3 eV": 32, "5 eV": 12}, "colour_CIELAB": {"L*": 84, "a*": 1, "b*": -1, "C*": 2}, "sunlight_absorbed_by_an_opaque_piece_percent": 33, "daylight_through_a_10_nm_film_percent": 9, "width_of_hyperbolic_range_eV": 0.0, "absorption_of_a_small_sphere_in_water_um2_per_um3": {"400 to 700 nm": 6.7, "700 to 1350 nm": 2.6}, "mean_interband_ε2_from_800_to_2500_nm": 56}, "ground_state": {"method": "r²SCAN", "program": "dft", "energy_above_hull_meV_per_atom": 30, "magnetic_order": "none"}, "notes_on_the_results": {"notes": ["The mean ε₁ first rises through zero at 0.91 eV, but with an ε₂ of 49 that is too damped to count as a plasmon. The mean ε has no plasmon up to 24 eV.", "Up to 8 eV, the mean ε₂ of the transitions between bands has a local peak of 83 at 0.6 eV. It is already over 1 at 0.3 eV, the lowest energy that is looked at, so no onset is given.", "The absorption of a small sphere of it in water has no strong, clear peak between 0.5 and 5 eV, but rises to 34 μm² per μm³ by 5 eV. The sphere's plasmon needs ε₁ near −3.5 and a small ε₂.", "From 2.02 eV to 2.51 eV, ε₁ is negative for one polarisation and positive for another. But to count as hyperbolic it has to be larger in size than ε₂ in both, and no such range is 0.05 eV wide. Within that stretch it comes nearest at 2.44 eV, where ε is −1.1 + 40i across c and 1.1 + 40i along c."]}, "run_times": {"this_property": ["r²SCAN single point with independent-particle optics (8 atoms, 504 k-points, 252-point k-mesh for the optics, 144 bands, k·p interpolation between the k-points): 1.9 min on 4 vCPUs (AMD EPYC)."]}}